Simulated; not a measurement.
{"formula": "Ca5Sn2As6", "space_group": "Pbam", "property": "barrier to an ion's migration", "of": {"ion": "Ca", "charge": 2, "mechanism": "vacancy", "path": "the easiest"}, "method": {"name": "r²SCAN+rVV10 in a supercell, on paths from nudged elastic bands in the learned potential PET-MAD", "program": "The DFT code, with UPET 0.3.1 and ASE 3.30 for the paths", "known_error": "For doubly charged ions in crystals without moments we have compared only four barriers with measurements, which plain r²SCAN missed by 0.1 to 0.3 eV, three of them too low."}, "notes": ["The barrier is the least energy, above the lowest form of one isolated vacancy, at which the hops that were found join into an endless path. The energy to make the vacancy, its binding to other defects, and zero-point motion are left out.", "The supercell has 78 atoms and repeats every 11.8 Å, with the crystal's lattice held. The vacancy is made by removing Ca²⁺, against a uniform background charge, so no polaron goes with it.", "The potential's own figures and the size corrections come from structures that the learned potential PET-MAD relaxed and DFT didn't. The potential was trained on r²SCAN, and has no notion of charge.", "Each energy has its own size correction, for the strain between the defect and its periodic copies, which the potential finds in a cell of 312 atoms. By a sum over point charges, the charge's interaction with its copies makes the barrier too high by about 0.7 eV divided by the static permittivity, which wasn't calculated.", "An element's sites are numbered in the order in which the structure lists them.", "The search follows a limited number of forms and hops, and can miss a lower path.", "Fixed settings of the search for hops, unless a run says otherwise: BFGS relaxes the defect's forms to 0.015 eV/Å or for 150 steps, whichever comes first. Each hop is first relaxed halfway along, in up to 5 of the roomiest ways past the atoms in between. Only hops that may bear on a barrier, and a few more, get a band, by one of those ways. Another way gets one only if its middle lies below that band's top, so a lower way can be missed. A band starts with 5 to 9 images between its ends, and has springs of 1 eV/Å² and the improved tangent. FIRE moves it to 0.3 eV/Å or for 25 steps, and then, with its top image climbing and looser limits for the others, to 0.04 eV/Å or for 80 steps. A band that passes a resting place is split there. A top image that hasn't settled is then moved on its own, by BFGS. A hop is given up if its ends relax to other places, if over 0.12 eV/Å is left on its top image, or if an atom jumps over 2.2 Å between images. In a larger cell BFGS relaxes each form and saddle to 0.01 eV/Å or for 110 steps, with a saddle kept from moving along its unstable mode, or along its band if none is found. It counts as lost there if its fastest atom's distance to one of its 4 nearest neighbours changes by over 0.3 Å. Any band still running 120 minutes into the search is stopped, and so is any relaxation at 180 minutes.", "Fixed settings of the denser bands in PET-MAD: up to 12 hops that still have no saddle, and may decide the easiest path or the barrier that was asked for, get such bands from two starts, and keep the lower. Those have 7 to 35 images between their ends, whatever number the run has set, and springs of 5 eV/Å². FIRE moves them whole for up to 250 steps, and only then do their top images climb, by BFGS. They are given up 220 minutes into the search, and in this potential the search's other two limits on time are 180 minutes longer than usual.", "Fixed settings of DFT's correction of a hop: it takes up to 10 quasi-Newton steps, which start from the potential's force constants and move no atom over 0.2 Å. They end once the next is predicted to change the energy by under 0.02 eV, or 0.06 after the last that is allowed, and that change is added. A saddle whose first forces reach 0.15 eV/Å (rms) is also tested by a step off it, if any step is left.", "The values leave out spin–orbit coupling."], "caution": "The crystal's structure or ground state is in some doubt; see the notes after the results.", "values": {"barrier_eV": 0.45, "path_crosses_the_crystal": "along c", "hops_calculated_in_DFT": [{"between": "Ca3 and Ca3", "length_Å": 4.12, "direction": "along c", "saddle_above_the_lowest_form_eV": 0.45}], "energy_above_the_lowest_form_eV": {"Ca3": 0.0, "Ca1": 0.07}, "neighbours_of_the_moving_ion": {"at_the_limiting_saddle": "3 As at 2.69 to 3.04 Å, 2 more As at 3.22 to 3.27 Å and 1 Sn at 3.43 Å", "nearest_other_atom_there": "Ca at 3.91 Å", "nearest_As_there_had_they_not_moved": "2.35 to 3.10 Å", "nearest_As_when_it_is_on_its_lattice_site": "7 at 3.16 to 3.26 Å"}, "size_correction_in_the_barrier_eV": -0.07, "by_the_learned_potential_alone": {"barrier_eV": 0.44, "energies_along_the_limiting_hop_without_size_correction_eV": [0.06, 0.21, 0.43, 0.55, 0.55, 0.53, 0.41, 0.2, 0.06], "limiting_hop_bows_by_Å": 0.6}}, "structure": {"cell": {"a": 11.806, "b": 13.577, "c": 4.124}, "sites": [["Ca", "2a", 0, 0, 0], ["Ca", "4g", 0.1234, 0.2396, 0], ["Ca", "4g", 0.128, 0.5656, 0], ["Sn", "4h", 0.2141, 0.8927, 0.5], ["As", "4g", 0.1259, 0.7982, 0], ["As", "4h", 0.0674, 0.3877, 0.5], ["As", "4h", 0.1693, 0.0808, 0.5]], "relaxed_in": "r²SCAN+rVV10", "starting_structure": "a calculated one from the Materials Project"}, "ground_state": {"method": "r²SCAN+rVV10", "program": "dft", "energy_above_hull_meV_per_atom": 0, "magnetic_order": "none"}, "notes_on_the_results": {"notes": ["As the potential relaxes it, without DFT, the vacancy is lowest at Ca1. It is 0.02 eV higher at Ca3 and 0.21 eV higher at Ca2.", "For the vacancy, DFT's energy is that of a structure which the potential relaxed and DFT didn't, since DFT's forces on it were already small.", "On the potential's vacancy and saddle, r²SCAN+rVV10 found forces of 0.05 eV/Å (rms). Relaxing the saddle in r²SCAN+rVV10 moved atoms by up to 0.05 Å. That took 1 step for the saddle.", "Of 15 candidate hops, the potential has a finished band for 7. With no correction for the cell's size, it has the limiting hop's top at 0.55 eV. The lowest hops that this calculation left to the potential are one from Ca3 to Ca3, of 3.51 Å along ⟨210⟩, with its top at 0.40 eV; one from Ca1 to Ca2, of 3.56 Å along ⟨120⟩, at 1.00 eV; one from Ca1 to Ca1, of 4.12 Å along c, at 1.08 eV. Those with no finished band include one from Ca3 to Ca2, of 5.59 Å, whose roughly relaxed middle lies at 2.93 eV.", "By the potential alone, on structures that it relaxed and with its size corrections, joining hops into one network in the ac plane takes 0.61 eV more than its own easiest path.", "Joining hops into one network in all three directions takes 1.56 eV, by a calculation that rests partly on structures which only the potential relaxed.", "In the supercell the potential has 0.55 eV for the saddle that limits its own easiest path, and on the same structures, with no atom moved, a second potential, PET-OMat, has 0.51 eV.", "The remaining notes are on the crystal's structure and ground state.", "At its size, the gap in r²SCAN+rVV10 is typically 20 to 40% too narrow, by our tests, and can be under half the real one."]}, "run_times": {"this_property": ["The learned potential PET-MAD, relaxations and nudged elastic bands for a vacancy's hops, then single points of the smaller cell in PET-OMat (77 atoms, at least 7 paths, minima and saddles relaxed again with 311 atoms): 9.1 min on 16 vCPUs (AMD EPYC).", "The learned potential PET-MAD, finite-difference Hessian to precondition DFT's steps, 3 runs (77 atoms): 56 to 69 s each on 4 vCPUs, summing to 3.0 min.", "r²SCAN+rVV10 single point, 5 runs (77 atoms, 2 k-points, charged cell): 14 to 31 s each on 16 vCPUs, summing to 94 s.", "Together these used 3.0 vCPU-hours."]}}